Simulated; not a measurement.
{"material": "amorphous Al₀.₇Si₀.₃O₀.₆₆N₀.₆₆ on GaN", "family": "amorphous insulators on GaN and silicon carbide", "design": {"channel": "GaN", "host": "Al", "guest": "Si", "share": 0.3, "nitrogen": 0.5}, "what": "band alignment of amorphous Al₀.₇Si₀.₃O₀.₆₆N₀.₆₆ on GaN(0001)", "method": "The line-up is the mean of 10 stacks in r²SCAN, and the insulator's edges are the median of 6 vibrating cells in dielectric-dependent PBE0. All were quenched with the learned potential PET-MAD. The channel's edges are HSE06's, with spin–orbit coupling. The code is our DFT code, but for the channel's lattice and spin–orbit shift and the permittivity, which are VASP's. The interfaces are abrupt, with no interlayer. A stack has a gap if r²SCAN gives it over 0.3 eV at its one k-point. The others are averaged in, and the barriers are unsound if they are the majority. VASP is version 6.6.1, in our patched build r9 for the channel, and our patched build r10 for the permittivity. Stacks and cells of the glass are tested by their structures, with limits of our own, and those that fail are left out of the means. A stack fails if no chain of bonds leads through its insulator, if it holds a molecule of N₂, or if it partly crystallised. A cell of the glass fails for either of the last two reasons, and also counts as partly crystallised if neighbouring cations' bond-order vectors q₆ overlap by over 0.5 on average. One with a bond between two anions is also run in r²SCAN on 2×2×2 k-points, and fails unless it has a gap of at least 0.5 eV there. Any that fail several tests are counted under only one. The method's own check against measurements was made without these tests. PET-MAD gives forces in two ways, as the gradient of its energy and by a quicker direct prediction, which needn't agree with it. The glass alone was quenched with the gradient. The stacks, and the glasses in the method's own check against measurements, were quenched with the direct forces. On average, the middles of the stacks' films are 99% as dense as the glass. The optical permittivity is from r²SCAN in VASP.", "check_against_measurements": {"summary": "Barriers for holes were compared with 18 photoemission values from three groups, mostly of simple oxides on GaN. A change of insulator within one group's values was 0.63 eV off, against 1.03 eV for predicting no change, but among the metal oxides alone it was hardly better than predicting no change. Barriers for electrons failed the same check (1.6 eV off, no better than no change), and oxynitrides, the interface's own dipole and the other properties are unchecked.", "properties": {"barrier for holes": {"bar": "missed, with an error in a change of 0.63 eV, where 0.5 was allowed and predicting no change gives 1.03", "least_change_taken_as_resolved": "0.65 eV"}}, "failed": {"barrier for electrons": "an error in a change of 1.63 eV, against a bar of 0.50 and 1.60 for predicting no change"}}, "known_limit": "Against 12 measured cases on GaN and SiC, ten of this method's conduction edges were within about 0.8 eV, as often high as low. MgO's was about 3 eV too low, and that of an oxide of Al and Ti 1.5 eV too high. So a change in the barrier for electrons between insulators was no better than predicting none.", "caveats": ["By our own rule, a cell is partly crystallised if its cations' strongest Bragg peak is over half a perfect crystal's. Glassy ones have 0.15 to 0.4 of it, and some lie between.", "The hybrid's gaps of these glasses can miss those of real films by about 2 eV either way. Silica's is 9.9 eV against a measured 8.9 (Afanas'ev and Stesmans, 2000), and MgO's barriers on GaN are 2.3 eV for holes and 0.1 for electrons, against a measured 1.2 and 2.8 (Supardan and colleagues, 2019)."], "against_photoemission": "This very pair wasn't compared. In the check's Al₂O₃ on GaN, the insulator's conduction edge over the channel's valence edge is 0.13 eV above the median of 3 series of measurements (whose values span 0.8 eV), and the barrier for holes is within 0.1 eV of the median of 2 series of measurements (whose values span 0.8 eV). Nitrogen moves the valence edge, and this design may miss by another amount.", "percent_of_stacks_with_a_gap": 100.0, "channel_gap_ev": 3.154, "values": {"electron_barrier_ev": 1.805, "hole_barrier_ev": 0.089, "insulator_gap_ev": 5.048, "density_g_cm3": 2.911, "optical_permittivity": 3.334}, "standard_errors_of_sampling": {"electron_barrier_ev": 0.145, "hole_barrier_ev": 0.126, "insulator_gap_ev": 0.143, "density_g_cm3": 0.034, "optical_permittivity": 0.032}, "tests_of_the_structures": {"stacks": {"calculated": 10, "passed": 10}, "cells_of_the_glass": {"calculated": 6, "passed": 6}}, "definitions": "The barrier for holes is the channel's valence edge less the insulator's, and that for electrons is the insulator's conduction edge less the channel's. By our own rule, the glass's valence edge passes over one filled level for every 20 anions, which in oxides usually puts it 0.2 to 0.7 eV under the highest, and with nitrogen can put it further. Its conduction edge passes over up to as many empty levels that are spread over fewer than ten atoms.", "run_times": ["r²SCAN and HSE06 on the channel's crystal in our DFT code (4 atoms): 11 s on 16 vCPUs (Intel Xeon).", "melt and quench of the insulator on the channel with PET-MAD, 10 runs (314 atoms): 701 to 1,709 s each on 16 vCPUs (AMD EPYC, Intel Xeon).", "r²SCAN relaxation of the stack in our DFT code, 10 runs (404 atoms): 307 to 1,190 s each on 16 vCPUs (AMD EPYC, Intel Xeon).", "melt, quench and vibrations of the glass with PET-MAD, on its energy's gradient, 6 runs (130 atoms): 3,216 to 4,868 s each on 4 vCPUs (AMD EPYC, Intel Xeon).", "r²SCAN relaxation of the glass in our DFT code, 6 runs (130 atoms): 76 to 202 s each on 16 vCPUs (AMD EPYC, Intel Xeon).", "levels of the glass in our DFT code, once with HSE06 and twice with dielectric-dependent PBE0, 6 runs (130 atoms): 137 to 307 s each on 16 vCPUs (AMD EPYC, Intel Xeon)."]}